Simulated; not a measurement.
{"formula": "TlCrTiCl6", "space_group": "C2/c", "property": "magnetic ordering temperature, exchange couplings and magnons", "method": {"name": "r²SCAN+U+rVV10 (U = 1 eV on Cr and 1.4 eV on Ti) fit to collinear orders' energies, with a classical Monte Carlo", "program": "The DFT code and UppASD 6.0.2", "known_error": "On oxides and fluorides with a U it was mostly too low, and came within a quarter of the measured ordering temperature for 7 of 9 in our first test but only 1 of 11 in a second, where it gave 0.1 to 2 times the measured one, and it was far too high for a ferromagnetic iodide."}, "notes": ["These values belong to the calculated collinear order, which may well not be the real one, and another order would have others.", "The couplings are from the energies of collinear orders, with the relaxed crystal held. 16 runs were made, in cells of up to 36 atoms. The k-meshes have 12 to 24 points.", "The Curie–Weiss temperature is much rougher than an ordering temperature, and can have the wrong sign where couplings compete.", "A coupling's neighbours are the number of such pairs that an atom of its first site has, on average.", "With a U the couplings and magnons may still be too strong. Classical spins order too low, which can hide that in the temperature.", "The values leave out spin–orbit coupling.", "The remaining notes are on the crystal's structure and ground state.", "In our tests on five chlorides and bromides, the gap in r²SCAN with a U was up to 1.5 eV too narrow.", "r²SCAN+U+rVV10 can choose the wrong magnetic order, or give one to a crystal that really has none.", "With a U, an order of the d orbitals can distort a crystal far more than it really does."], "caution": "Some of these results are doubtful; see the notes after them.", "values": {"curie_temperature_K": 14, "mean_field_temperature_K": 35, "curie_weiss_temperature_K": 19, "model_keeps_the_order": true, "magnon_bandwidth_meV": 21, "mean_spins_with_what_they_induce_μB": {"Cr": 4.0, "Ti": 1.0}, "chief_couplings": [{"pair": "Cr–Ti", "distance_Å": 3.66, "neighbours": 1, "J_meV": 2.31}, {"pair": "Cr–Ti", "distance_Å": 3.75, "neighbours": 2, "J_meV": 3.09}, {"pair": "Cr–Cr", "distance_Å": 6.34, "neighbours": 4, "J_meV": 0.21}, {"pair": "Ti–Ti", "distance_Å": 6.34, "neighbours": 4, "J_meV": 0.08}]}, "structure": {"cell": {"a": 6.637, "b": 10.809, "c": 13.805, "beta": 92.69}, "sites": [["Tl", "4a", 0, 0, 0], ["Cr", "4e", 0, 0.3233, 0.25], ["Ti", "4e", 0, 0.6622, 0.25], ["Cl", "8f", 0.1238, 0.4865, 0.3534], ["Cl", "8f", 0.1686, 0.2036, 0.862], ["Cl", "8f", 0.1881, 0.1686, 0.3427]], "relaxed_in": "r²SCAN+U+rVV10 (U = 1 eV on Cr and 1.4 eV on Ti)", "starting_structure": "a calculated one from the Alexandria database"}, "ground_state": {"method": "r²SCAN+U+rVV10", "program": "dft", "energy_above_hull_meV_per_atom": 28, "magnetic_order": "ferromagnetic", "kind_of_order_is_decided_in_this_method": false}, "notes_on_the_results": {"notes": ["They are fitted to E = −Σ J e·e over pairs of unit vectors, so a positive J favours parallel spins. There are 7 couplings, out to 6.9 Å, which take in those of longer bonds. Of the couplings, 3 are too small to tell from none, and taken as none. The fit misses the energies by 0.05 meV per spin, where those energies span 8.6 meV per spin.", "All of one atom's couplings add up to: Cr +9.33, Ti +8.79 meV.", "In the model this order is stable against every small turn, so no spiral, canting or other order lies lower.", "In one direction its order has next to no stiffness, since its layers or chains are hardly coupled or since couplings cancel, and a lone layer or chain of such spins never quite orders. So the Monte Carlo's figure is only an estimate: the temperature at which the order spreads across the finite sample that was simulated, or across one of its layers. Whether and where the real crystal orders would depend on its anisotropy and on quantum fluctuations, which are left out.", "The magnons are from linear spin-wave theory without anisotropy, and some spins twist almost freely, at least in one direction, so no stiffness is given for the long waves.", "With the same couplings, quantum spins that all had one S would have mean-field and Curie–Weiss temperatures (S + 1)/S times as large as these classical ones. But the model's moments differ in size, and if the real spins do too, no such factor holds.", "The remaining notes are on the crystal's structure and ground state.", "The crystal's relaxation began in space group P-31c with 18 atoms in the primitive cell, and didn't keep that symmetry.", "The magnetic order is undecided, since the lowest states are too close to rank with confidence.", "The gap depends on the order: in r²SCAN+U+rVV10 and on the same k-points, another state, with opposed spins and no net moment, has a gap that is 0.11 eV wider."]}, "run_times": {"this_property": ["r²SCAN+U+rVV10 single point, 16 runs (spin-polarised): from 15 s (18 atoms, 24 k-points) to 58 s (36 atoms, 12 k-points) on 16 vCPUs (Intel Xeon), summing to 8.1 min.", "UppASD, classical Heisenberg Monte Carlo temperature scan with the model's ground state and spin waves (4 spins and 14 couplings per cell, supercells of some thousands of spins): 27 s on 16 vCPUs (Intel Xeon).", "Together these used 2.3 vCPU-hours."]}}